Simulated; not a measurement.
{"formula": "Gd2Mn2O5S2", "space_group": "I4/mmm", "property": "magnetic ground state among collinear orders", "method": {"name": "r²SCAN", "program": "dft", "known_error": "On oxides and halides that come out as metals without a U in our tests, it told rightly whether a magnet has a net moment or is an antiferromagnet in 25 of 44, and gave moments to 32 of 38 that have no magnetic order. Its competing phases and elements may have used any of our builds. Put on one zero, their energies agreed within 0.13 meV per atom in nine of ten, but about one magnetic run in fifty ended in another state."}, "notes": ["The moments are spins alone, and a site's is that within a sphere whose radius is about 0.4 of its atom's shortest bond.", "Plain r²SCAN's moments in the antiferromagnetic metals that we tested were about right where the measured ones are large, but 1 to 2 μB too high where those are about 2 μB or less. Plain r²SCAN also gives moments, small or large, to many metals that have no magnetic order.", "Without a U, r²SCAN can turn an insulating oxide or halide with moments into a metal."], "caution": "Some of these results are doubtful; see the notes after them.", "structure": {"cell": {"a": 3.783, "c": 22.128}, "sites": [["Gd", "4e", 0, 0, 0.3403], ["Mn", "4e", 0, 0, 0.0776], ["O", "2a", 0, 0, 0], ["O", "8g", 0, 0.5, 0.0941], ["S", "4e", 0, 0, 0.2002]], "relaxed_in": "r²SCAN", "starting_structure": "a calculated one from the Alexandria database"}, "values": {"magnetic_order": "antiferromagnetic", "kind_of_order_is_decided_in_this_method": false, "net_moment_μB_per_formula_unit": 0.0, "site_moments_μB": {"Gd": [6.89, -6.89], "Mn": [2.28, -2.28], "S": [0.07, -0.07]}, "list_of_orders": [{"order": "the ground state's order (spins opposed in all of the Mn–Mn pairs at 3.51 Å, none at 3.78 Å, none of the Gd–Gd pairs at 4.83 Å, all at 7.18 Å, none at 7.21 Å and none of the Gd–Mn pairs at 3.25 Å)", "energy_meV_per_magnetic_atom": -53}, {"order": "spins opposed in all of the Mn–Mn pairs at 3.51 Å, none at 3.78 Å, all of the Gd–Gd pairs at 4.83 Å, all at 7.18 Å, all at 7.21 Å and none of the Gd–Mn pairs at 3.25 Å", "energy_meV_per_magnetic_atom": -53}, {"order": "spins opposed in all of the Mn–Mn pairs at 3.51 Å, none at 3.78 Å, none of the Gd–Gd pairs at 4.83 Å, none at 7.18 Å, none at 7.21 Å and half of the Gd–Mn pairs at 3.25 Å", "energy_meV_per_magnetic_atom": -52}, {"order": "spins opposed in all of the Mn–Mn pairs at 3.51 Å, all at 3.78 Å, half of the Gd–Gd pairs at 4.83 Å, all at 7.18 Å, half at 7.21 Å and half of the Gd–Mn pairs at 3.25 Å", "energy_meV_per_magnetic_atom": -29}, {"order": "parallel spins", "energy_meV_per_magnetic_atom": 0}, {"order": "Gd opposed to Mn (spins opposed in none of the Mn–Mn pairs at 3.51 Å, none at 3.78 Å, none of the Gd–Gd pairs at 4.83 Å, none at 7.18 Å, none at 7.21 Å and all of the Gd–Mn pairs at 3.25 Å)", "energy_meV_per_magnetic_atom": 3.2}]}, "ground_state": {"method": "r²SCAN", "program": "dft", "energy_above_hull_meV_per_atom": 211}, "notes_on_the_results": {"notes": ["By their coarse meshes of k-points, the list's energies can be several meV off.", "The magnetic order is undecided, since the lowest states are too close to rank with confidence. One of them has a net moment of 14.0 μB per formula unit, and the values are for another. Mn spins are opposed in all of the Mn–Mn pairs at 3.43 Å and in none at 3.78 Å. Gd spins are parallel out to 5.35 Å, and opposed in all of the Gd–Gd pairs at 7.07 Å and in none at 7.19 Å. The pairs of Mn spins that O bridges at over 140° are Mn–O–Mn at 3.43 Å (180°), all opposed; and Mn–O–Mn at 3.78 Å (158°), all parallel.", "This is the lowest state found from 23 collinear starts. The list's distances and energies, per Gd or Mn atom, are from rougher runs with fewer k-points, on the structure relaxed from parallel spins. With the two compared states relaxed and with the full k-points, this state lies 63 meV per Gd or Mn atom below parallel spins. The list leaves out further states, from −51 up."]}}